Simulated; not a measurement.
{"formula": "KMo3S3", "space_group": "P6_3/m", "property": "Bader charges", "method": {"name": "r²SCAN, with Bader's analysis of the density", "program": "our DFT code", "known_error": "In our tests on over 100 crystals, our DFT code's and VASP's mean charges of an element differed by 0.01 e in the median, and by about 0.3 e at most, in perchlorates, where our DFT code's match a calculation with all the electrons."}, "notes": ["A Bader charge is not an oxidation state: in a salt it's usually smaller, and in an alloy it also counts how the atoms share the space.", "Our own script averages the atoms' charges, and gives any maximum of the density on a bond between two like atoms of a non-metal or metalloid to those atoms.", "Electrons between the atoms, as in an electride, count as an atom's unless the density has a maximum there."], "caution": "The crystal's structure or ground state is in some doubt; see the notes after the results.", "structure": {"cell": {"a": 8.861, "c": 4.419}, "sites": [["K", "2c", "1/3", "2/3", 0.25], ["Mo", "6h", 0.0328, 0.1857, 0.25], ["S", "6h", 0.3527, 0.2886, 0.25]], "relaxed_in": "r²SCAN", "starting_structure": "a calculated one from the Materials Project"}, "values": {"mean_charges_e": {"K": 0.85, "Mo": 0.76, "S": -1.04}, "mean_basin_volumes_Å3": {"K": 21.4, "Mo": 14.1, "S": 28.8}}, "ground_state": {"method": "r²SCAN", "program": "our DFT code", "energy_above_hull_meV_per_atom": 0, "magnetic_order": "none"}, "notes_on_the_results": {"notes": ["The remaining notes are on the crystal's structure and ground state.", "The ground state's bands, in r²SCAN, touch or overlap only slightly, and that functional can close a real gap."]}, "run_times": {"this_property": ["Our DFT code, r²SCAN single point with Bader charges (14 atoms, 225 k-points): 23 s on 4 vCPUs (AMD EPYC)."]}}